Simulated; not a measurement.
{"formula": "Hg3ZnS4", "space_group": "P-43m", "property": "point defect", "of": {"defect": "Fe on Zn's site"}, "method": {"name": "HSE06 supercell at one k-point, with the atoms held where r²SCAN+rVV10 left them after a search in PBEsol, and corrected for its size", "program": "VASP 6.6.1, with our DFT code for the band gap and the permittivities, and pydefect 0.10.1 for the correction", "known_error": "Twelve levels of V to Ni in five semiconductors, none an oxide or halide, lay 0.2 eV too near the valence band on average and up to 0.75."}, "notes": ["Charges from +4 to −4 were calculated, in a supercell of 48 atoms whose images lie 10.0 Å apart. There, at one mean-value k-point, away from Γ, VASP relaxed 45 defect structures with PBEsol, and then, with r²SCAN+rVV10, the best at each charge that the defect held. A relaxation stops, often at its first step in the second functional, once it is predicted to gain under 4 meV more in the first or 8 meV in the second, and that gain is counted. One that runs out of steps may have up to 50 meV left. The size correction (after Kumagai and Oba) uses a static permittivity of 18.5, from our DFT code's perturbation theory with r²SCAN. That functional gives this crystal a direct gap of only 0.44 eV, so the permittivity is a rough one, from a coarse k-mesh that avoids the points of high symmetry.", "Where Fe has a partly filled d or f shell, its levels are less sure, since its structures and spins come from semilocal functionals, and a hybrid too can misplace such a shell.", "An electron that might trap itself beside it wasn't sought. Only the nearest neighbours are listed, so longer bonds may be left out."], "caution": "The crystal's structure or ground state is in some doubt; see the notes after the results.", "values": {"host_band_gap_eV": 1.04, "stable_charges": [1, 0], "transition_levels": [{"charges": "+1/0", "above_valence_band_eV": 0.59, "below_conduction_band_eV": 0.45}]}, "structure": {"cell": {"a": 5.757}, "sites": [["Hg", "3c", 0, 0.5, 0.5], ["Zn", "1a", 0, 0, 0], ["S", "4e", 0.2343, 0.2343, 0.2343]], "relaxed_in": "r²SCAN+rVV10", "starting_structure": "a calculated one from the Alexandria database"}, "ground_state": {"method": "r²SCAN+rVV10", "program": "our DFT code", "energy_above_hull_meV_per_atom": 42, "magnetic_order": "none"}, "notes_on_the_results": {"notes": ["VASP then ran HSE06 on two of the defect's structures and on the perfect cell, with the atoms held. Those are the states that were stable in r²SCAN or might become so, with any other spin that lay lowest in PBEsol but that neither of the two could hold, and the hybrid hasn't tested any other charge. The valence-band top is the perfect cell's highest level, moved by r²SCAN's step from its k-point to the true top, and the gap of 1.0 eV is HSE06's by our DFT code. These values leave out spin–orbit coupling, which narrows the ground state's gap by 0.04 eV.", "As the Fermi level rises through the gap, the defect's charge goes from +1 to 0. (+1/0) lies 0.59 eV above the valence-band top and 0.45 eV below the conduction-band bottom. No negative state was found to be stable in the gap.", "Counting from the valence-band top, the study from r²SCAN+rVV10's energies, in the same gap, has (+1/0) at 0.96 eV.", "At a charge of 0, with four unpaired electrons and 95% of the atoms' spin on one Fe, it has 4 S at 2.31 Å, where Zn had 4 S at 2.34 Å. At a charge of +1, with five unpaired electrons and 86% of the atoms' spin on one Fe, it has 4 S at 2.29 Å, where Zn had 4 S at 2.34 Å.", "The remaining notes are on the crystal's structure and ground state.", "In r²SCAN+rVV10, a gap as narrow as this crystal's is often half the real one, or less."]}, "run_times": {"this_property": ["Our DFT code, r²SCAN single point, 2 runs (8 atoms): 4 s (54 k-points) and 6 s (256 k-points) on 4 vCPUs (AMD EPYC).", "Our DFT code, r²SCAN single point with band energies, 3 runs (8 atoms): from 5 s (128 k-points, bands at 2 k-points) to 12 s (128 k-points, bands at 48 k-points) on 4 vCPUs (AMD EPYC), summing to 25 s.", "Our DFT code, HSE06 single point with band energies (8 atoms, 5×5×5 k-mesh, bands at 2 k-points): 45 s on 16 vCPUs (AMD EPYC).", "Our DFT code, r²SCAN DFPT permittivity and Born charges with their ground state (8 atoms, 54 k-points): 1.7 min on 4 vCPUs (AMD EPYC).", "Our DFT code, r²SCAN DFPT Γ-point phonons with their ground state (8 atoms, 54 k-points): 9.4 min on 4 vCPUs (AMD EPYC).", "pydefect, finite-size charge corrections, 54 runs: 1 to 3 s each on 4 vCPUs (AMD EPYC), summing to 1.9 min.", "Its runs, timed or not, include those on the perfect crystal, and the semilocal search for the defect's structures."]}}